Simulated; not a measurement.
{"formula": "RhPt9Sn2", "space_group": "P4/mmm", "property": "electric field gradients and quadrupole couplings", "method": {"name": "r²SCAN", "program": "dft", "known_error": "In our tests on 74 crystals, none a known magnet or with a U, 83 quadrupole couplings lay typically 10% from the measured ones, but small ones can be far off, and in four salts with nearly degenerate d orbitals Fe's Mössbauer splittings were mostly 1.6 to 3 times too large."}, "notes": ["Spin–orbit coupling is left out, which can move the gradients at and beside Pt and Sn. In our tests it moved some heavy elements' by next to nothing, and Bi's in Bi₂Se₃ by over half.", "The gradients are those of the magnetic state, whose order, uneven filling of the orbitals or slight distortion can give a site a gradient or an asymmetry that the structure's symmetry forbids.", "The remaining notes are on the crystal's structure and ground state.", "The magnetic orders were compared without spin–orbit coupling, which is strong on Rh, and can change which is lowest.", "r²SCAN can give a metal moments that are too large, or that the real one lacks, and can choose the wrong order."], "caution": "Some of these results are doubtful; see the notes after them.", "structure": {"cell": {"a": 3.985, "c": 12.022}, "sites": [["Rh", "1a", 0, 0, 0], ["Pt", "1c", 0.5, 0.5, 0], ["Pt", "2e", 0, 0.5, 0.5], ["Pt", "2h", 0.5, 0.5, 0.3314], ["Pt", "4i", 0, 0.5, 0.161], ["Sn", "2g", 0, 0, 0.3284]], "relaxed_in": "r²SCAN", "starting_structure": "a calculated one from the Alexandria database"}, "values": {"sites": null}, "ground_state": {"method": "r²SCAN", "program": "dft", "energy_above_hull_meV_per_atom": 46, "magnetic_order": "ferromagnetic", "kind_of_order_is_decided_in_this_method": false}, "notes_on_the_results": {"notes": ["The gradients are for atoms at rest. Vzz is the tensor's principal value of largest size, in 10²¹ V/m², and η its asymmetry. A site's number counts its element's sites in the structure's order. None is given as a value, since a gradient at Pt didn't settle.", "The gradient at Pt1 didn't settle, since its Vzz of about +0.26 changes by 0.14 on a coarser mesh of k-points.", "At Pt2, Vzz = −17.4 at right angles to c and η = 0.12.", "At Pt3, Vzz = −17.7 along c and η = 0.", "At Pt4, Vzz = −8.84 at right angles to c and η = 0.10.", "By Löwdin's projections, Pt2's d orbitals hold 9.06 electrons, and dxy + dx²−y² − (dxz + dyz)/2 − dz² is +0.02, with z along the axis of Vzz; Pt3's d orbitals hold 9.07 electrons, and dxy + dx²−y² − (dxz + dyz)/2 − dz² is +0.01, with z along the axis of Vzz; Pt4's d orbitals hold 9.00 electrons, and dxy + dx²−y² − (dxz + dyz)/2 − dz² is +0.02, with z along the axis of Vzz. These counts move charge from anions to cations, so they compare only between sites with like neighbours, and to about 0.03 electron. A positive imbalance makes Vzz more positive, but uneven p orbitals, which aren't counted, often outweigh it.", "Vzz at other sites: Rh +1.04, Sn −0.26.", "At another element's site that isn't called unsure, a coarser mesh of k-points may change the gradient by up to a quarter, or by 0.04 × 10²¹ V/m² where it is small.", "The remaining notes are on the crystal's structure and ground state.", "The magnetic order is undecided, since the lowest states are too close to rank with confidence."]}, "run_times": {"this_property": ["r²SCAN single point with electric field gradients, 2 runs (12 atoms, spin-polarised, 800 eV cutoff): 42 s (486 k-points) and 90 s (972 k-points) on 16 vCPUs (AMD EPYC).", "r²SCAN single point (12 atoms, 512 k-points, spin-polarised): 31 s on 16 vCPUs (AMD EPYC).", "Together these used 43 vCPU-minutes."]}}